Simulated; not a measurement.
{"formula": "CaFe6Ge6", "space_group": "P6/mmm", "property": "magnetocrystalline anisotropy and orbital moments", "method": {"name": "r²SCAN with spin–orbit coupling, in the projected form, by second variation, summed by tetrahedra, without the spins' canting", "program": "dft", "known_error": "On 20 ferromagnetic metals in our tests, given their measured structures and orders, it had the measured easy direction for 16 and the anisotropy constant within a factor of two for 10, but another order can reverse its sign. r²SCAN has no unique form for spins that can tilt. On 60 random magnets with small cells, in the DFT code but with smearing, older PAW data and coarser k-meshes, the spin–orbit part in its multicollinear form, which we trust less, differed from the projected form's by a median of 21%, and had the other sign for 6."}, "notes": ["The anisotropy is for 0 K, and includes the dipolar energy. We haven't tested the orbital moments against measurements.", "An element's sites are numbered as they come in the structure.", "The remaining notes are on the crystal's structure and ground state.", "r²SCAN puts the magnetic metals Cr, Fe and Co too low in energy beside many of their compounds, so one that has been made can seem unstable, most of all where that element is among its competing phases.", "r²SCAN can give a metal moments that are too large, or that the real one lacks, and can choose the wrong order."], "caution": "Some of these results are doubtful; see the notes after them.", "structure": {"cell": {"a": 5.12, "c": 8.164}, "sites": [["Ca", "1a", 0, 0, 0], ["Fe", "6i", 0.5, 0, 0.2507], ["Ge", "2c", "1/3", "2/3", 0], ["Ge", "2d", "1/3", "2/3", 0.5], ["Ge", "2e", 0, 0, 0.3466]], "relaxed_in": "r²SCAN", "starting_structure": "a guess, made by putting other elements into another crystal's structure, and relaxing or resizing it with learned potentials"}, "values": {"anisotropy_constant_MJ_per_m3": -0.54, "anisotropy_energy_meV_per_magnetic_atom": -0.1, "easy_plane_at_right_angles_to": "c", "direction_is_clear_of_the_k_point_error": true, "orbital_moments_μB": {"spins along c": {"Fe": 0.058, "Ge3": -0.003}, "spins along a": {"Fe": 0.058, "Ge3": 0.002}}}, "ground_state": {"method": "r²SCAN", "program": "dft", "energy_above_hull_meV_per_atom": 26, "magnetic_order": "antiferromagnetic"}, "notes_on_the_results": {"notes": ["In the calculated order, spins are parallel out to 2.56 Å, and opposed in all of the Fe–Fe pairs at 4.07 Å and in all at 4.09 Å. The real crystal's pattern can be another.", "Spin–orbit coupling is added to the collinear state by second variation. In r²SCAN the spin moments within atomic spheres are Fe ±2.56, Ge3 ±0.05 μB.", "The spins lie in the plane at right angles to c. Along c they cost 0.105 meV per magnetic atom more, so K = −0.54 MJ/m³, to within about 0.05 from the k-points and how they are summed.", "In meV per magnetic atom, the energy along a less that along c is made of +0.014 from spin–orbit coupling in second variation with smearing, −0.006 from removing the smearing and −0.113 from the dipolar fields between the atoms (without a sample's shape). Half the change in each element's spin–orbit energy is Ca +0.000, Fe +0.116, Ge −0.102. That splits what two elements cause together equally between them, and would add up to the first part if second order were exact.", "Orbital moments are means over a site's atoms, projected on orthogonalised (Löwdin) atomic orbitals, in second variation, and positive where parallel to the atom's spin.", "The elements' parts nearly cancel, so second variation may be far off a self-consistent result.", "The dipolar part is summed over the spin density of the run without spin–orbit coupling. It leaves out each atom's field on itself, taking an atom to be all the points that lie nearest to it.", "In its projected form, r²SCAN sees the spin density only along the direction that is being tested, so a tilt of the spins away from that direction has no exchange field. Symmetry lets the spins cant when they lie along some of these directions. The projected form leaves out the energy of that canting, which can exceed the whole anisotropy, and reverse its sign.", "The finest k-mesh has 2,560 points. The directions' energies are summed on it by tetrahedra, which have no smearing but converge more slowly with the k-mesh. The density, the spin and orbital moments and the elements' shares have a Gaussian smearing of 0.1 eV. The PAW data and the cutoff, of 561 eV, are the defaults of the DFT code."]}, "run_times": {"this_property": ["r²SCAN single point (13 atoms, 320 k-points, spin-polarised): 49 s on 4 vCPUs (Intel Xeon).", "NumPy and SciPy, dipolar sum over the spin density: 10 s on 4 vCPUs (Intel Xeon).", "r²SCAN single point with force-theorem magnetic anisotropy, continued from the converged state (13 atoms, 320 k-points, 2,560-point k-mesh for the non-self-consistent bands, spin-polarised): 9.3 min on 4 vCPUs (Intel Xeon).", "Together these used 41 vCPU-minutes."]}}